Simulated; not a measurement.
{"formula": "LaMnAs2", "space_group": "I4/mmm", "property": "relaxed structure and formation energy", "method": {"name": "r²SCAN", "program": "dft", "known_error": "On magnetic metals in our tests, it missed measured formation enthalpies by 0.08 eV per atom and volumes by 2% on average. Its competing phases and elements may have used any of our builds. Put on one zero, their energies agreed within 0.13 meV per atom in nine of ten, but about one magnetic run in fifty ended in another state."}, "notes": ["A learned potential took the relaxation's first steps, and DFT finished it. No distortion of lower symmetry was looked for, except any that an order of spins or orbitals brings, so the crystal may be unstable against one.", "The hull is built from a list of measured and predicted phases of these elements, in the same method. Most of those were relaxed by a learned potential and then loosely by DFT, which in a few left the potential's cell as it was.", "In our tests the cohesive energies of 22 transition metals missed by 0.4 eV per atom on average, and a compound carries its elements' errors in proportion.", "The states at the Fermi level are averaged over about 0.1 eV.", "A label such as As1 counts that element's sites, in the structure's order.", "Our list of phases has no other structure of this formula, so none was compared.", "A non-collinear magnetic order, of which none was calculated, may be lower.", "r²SCAN can give a metal moments that are too large, or that the real one lacks, and can choose the wrong order."], "caution": "Some of these results are doubtful; see the notes after them.", "structure": {"cell": {"a": 4.123, "c": 20.979}, "sites": [["La", "4e", 0, 0, 0.1059], ["Mn", "4d", 0, 0.5, 0.25], ["As", "4c", 0, 0.5, 0], ["As", "4e", 0, 0, 0.3229]], "relaxed_in": "r²SCAN", "before_relaxation": {"source": "a calculated one from the Alexandria database", "space_group": "I4/mmm", "cell": {"a": 3.931, "c": 21.364}, "sites": [["La", "4e", 0, 0, 0.1144], ["Mn", "4d", 0, 0.5, 0.25], ["As", "4c", 0, 0.5, 0], ["As", "4e", 0, 0, 0.3187]]}}, "values": {"formation_energy_eV_per_atom": -1.056, "energy_above_hull_meV_per_atom": 86, "cohesive_energy_eV_per_atom": 4.28, "band_gap_eV": 0.0, "states_at_fermi_level_per_eV_per_atom": 0.68, "unenhanced_sommerfeld_coefficient_mJ_per_K2_per_mol_of_atoms": 1.61, "density_g_per_cm3": 6.4, "volume_Å3_per_atom": 22.29, "magnetic_order": "antiferromagnetic", "kind_of_order_is_decided_in_this_method": true, "net_moment_μB_per_formula_unit": 0.0, "dimensions_of_bonding": 3, "is_polar": false, "nearest_neighbours_Å": {"Mn–As": 2.57, "As–As": 2.92, "La–As": 3.03}, "neighbours": {"La": "8 As (4 at 3.03 and 4 at 3.28 Å) and 4 Mn at 3.66 Å", "Mn": "4 As at 2.57 Å, 4 Mn at 2.92 Å and 4 La at 3.66 Å [MnAs₄ tetrahedron]", "As1": "4 As at 2.92 Å and 4 La at 3.03 Å", "As2": "4 Mn at 2.57 Å and 4 La at 3.28 Å"}, "lowest_mixture_of_other_formulas": [{"formula": "LaAs", "space_group": "Fm-3m", "share_of_atoms": 0.5, "formation_energy_eV_per_atom": -1.838, "structure_is_from": "the Materials Project"}, {"formula": "MnAs", "space_group": "P6_3/mmc", "share_of_atoms": 0.5, "formation_energy_eV_per_atom": -0.446, "structure_is_from": "the Materials Project"}], "energy_above_that_mixture_meV_per_atom": 86}, "notes_on_the_results": {"notes": ["Through its 8 As, La shares faces with 5 La, edges with 4 Mn, and corners with 8 La and 8 Mn. Through its 4 As, Mn shares edges with 4 La and 4 Mn, and corners with 8 La and 4 Mn (Mn–As–Mn 107°).", "The formation energy is relative to double hcp La, antiferromagnetic δ-Mn (lower in r²SCAN than its usual form) and black As (not its usual form).", "Against the structure on which the magnetic orders were first compared, the lowest one's relaxation strains the crystal by up to 2.1% and shifts atoms by up to 0.11 Å."]}, "run_times": {"relaxation_and_ground_state": ["The learned potential PET-OMat, first guess at the structure, which DFT may not use (8 atoms): 12 s on 4 vCPUs (AMD EPYC).", "r²SCAN single point, 8 runs (8 atoms, spin-polarised): from 10 s (64 k-points) to 79 s (576 k-points) on 4 vCPUs (Intel Xeon), summing to 4.4 min.", "r²SCAN single point, 12 runs (spin-polarised): from 8 s (16 atoms, 128 k-points, light settings) to 96 s (32 atoms, 140 k-points) on 16 vCPUs (Intel Xeon), summing to 8.8 min.", "r²SCAN relaxation, 11 runs (spin-polarised): from 17 s (8 atoms, 576 k-points, 5 steps) to 2.8 min (32 atoms, 140 k-points, 5 steps) on 16 vCPUs (Intel Xeon), summing to 12 min.", "r²SCAN single point with band energies (16 atoms, 288 k-points, bands at 77 k-points, spin-polarised): 58 s on 16 vCPUs (Intel Xeon).", "Together these used 6.2 vCPU-hours."]}}